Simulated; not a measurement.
{"formula": "Mo", "space_group": "Im-3m", "property": "the bulk modulus, at the volume where the RPA's energy is least", "method": {"name": "the RPA on the bulk modulus, starting from the crystal as relaxed in r²SCAN", "program": "VASP 6.6.1; our DFT code", "by_quantity": ["bulk modulus: RPA"], "in_general": "Exact exchange plus correlation in the random-phase approximation (RPA), on r²SCAN's orbitals, at five volumes, without vibrations. The ground state's own method gives the curve's shape. Against measurements listed by Goldzak et al. (2022) and Levämäki et al. (2014), it missed on average by 2% for seven simple insulators, 4% for ten nonmagnetic transition metals and 7% for five soft metals. r²SCAN missed by 3, 8 and 6%. VASP gives the exchange and correlation energies, or our DFT code for a soft metal, and in a check the other repeats them. Our own scripts choose the cells, combine and extrapolate the runs, and fit the curve.", "caveats": ["The error is judged from the energies' scatter and their changes with the settings, and from the error of the volume, on which a modulus depends steeply. It leaves out the RPA's own error."]}, "notes": ["VASP calculated the energy by the RPA, with exact exchange, on r²SCAN's orbitals, at 12.81, 14.15, 15.64, 17.29 and 19.10 Å³ per atom.", "The error is judged from the energies' scatter and their changes with the settings, and from the error of the volume, on which a modulus depends steeply. It leaves out the RPA's own error. The calculations went as far as 512 k-points."], "values": {"bulk_modulus_by_the_RPA_in_GPa": 265}, "structure": {"cell": {"a": 3.151}, "sites": [["Mo", "2a", 0, 0, 0]], "relaxed_in": "r²SCAN", "starting_structure": "a measured one from the Crystallography Open Database"}, "notes_on_the_results": {"notes": ["Bulk modulus by the RPA: 265 ± 13 GPa, at zero pressure and without vibrations. That is at 15.70 Å³ per atom, where its energy is least.", "From the same cells r²SCAN gives 272 GPa, at its own 15.64 Å³ per atom. The two methods' own moduli differ by no more than the error, so this doesn't settle which is the larger.", "At those volumes the RPA's energy lies 617, 131, 0, 102 and 423 meV per atom above the lowest of them, and r²SCAN's figures are 611, 142, 0, 123 and 458.", "r²SCAN's curve is scaled and tilted to fit the RPA's energies, which scatter about it by 10.3 meV per atom. The symmetry is kept, so nothing here tests whether the crystal is stable."], "on_the_method": {"uncertainty_of_the_calculation": {"bulk modulus": "13 GPa"}}}, "run_times": {"this_calculation": ["Our DFT code, r²SCAN relaxation in a fixed cell, 5 runs (1 atom, 24×24×24 k-mesh, 1 step): 4 to 6 s each on 4 vCPUs (Intel Xeon), summing to 25 s."]}}